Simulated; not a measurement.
{"formula": "Mg2ScCr3S8", "space_group": "R-3m", "property": "refractive index and optical absorption", "method": {"name": "r²SCAN by independent particles, moved to HSE06's gap, without excitons, local fields, phonons or spin–orbit coupling", "program": "dft", "known_error": "We have no test on magnets, and in our tests on 54 other crystals with direct gaps over 1.2 eV, it missed the refractive index measured below the gap by 3% on average."}, "notes": ["In a magnet one shift for all transitions is crude, and those within an ion's own shell, which colour many such crystals, are missing.", "HSE06 can open a false gap in a magnetic chalcogenide, pnictide or intermetallic compound of V, Cr, Fe, Co or Ni that is really a metal, or make a real gap far too wide: in one of our tests three times the measured one.", "The onsets share the error of HSE06's gap. In our tests on 44 magnetic insulators of 3d metals, HSE06 missed the measured gap, mostly an edge of absorption, by 0.7 eV on average, and was usually too wide.", "The remaining notes are on the crystal's structure and ground state.", "r²SCAN can choose the wrong magnetic order, or give one to a crystal that really has none."], "caution": "The crystal's structure or ground state is in some doubt; see the notes after the results.", "values": {"refractive_index_at_long_wavelengths": 2.52, "electronic_permittivity": 6.33, "refractive_index_at_589_nm": 2.71, "refractive_index_at_589_nm_by_polarisation": {"across c": 2.72, "along c": 2.68}, "birefringence_at_long_wavelengths": 0.034, "birefringence_at_589_nm": 0.039, "abbe_number": 9.0, "onset_of_direct_absorption_at_1_per_μm_eV": 2.91, "onset_above_band_gap_eV": 0.28, "onset_of_direct_absorption_at_10_per_μm_eV": 3.17, "direct_absorption_at_589_nm_per_μm": 0, "efficiency_of_an_ideal_solar_cell_0.5_μm_thick_by_direct_absorption_percent": 5.0}, "structure": {"cell": {"a": 7.28, "c": 17.864}, "sites": [["Mg", "6c", 0, 0, 0.3756], ["Sc", "3a", 0, 0, 0], ["Cr", "9d", 0.5, 0, 0.5], ["S", "6c", 0, 0, 0.2374], ["S", "18h", 0.1549, 0.8451, 0.0919]], "relaxed_in": "r²SCAN", "starting_structure": "a calculated one from the Materials Project"}, "ground_state": {"method": "r²SCAN", "program": "dft", "energy_above_hull_meV_per_atom": 21, "magnetic_order": "antiferromagnetic"}, "notes_on_the_results": {"notes": ["Every transition is moved up by 0.93 eV, which makes the least direct gap 2.89 eV, as in HSE06. The band gap in HSE06 is 2.63 eV, and without phonons nothing is absorbed between the two.", "The transition across r²SCAN's least direct gap is weak: its Kane energy 2|p|²/m is 0.11 eV, as a mean over polarisations (0.00 across c and 0.32 along c). The first transition at that point whose mean Kane energy is 1 eV or more lies 1.10 eV higher.", "Some polarisation reaches 1 per μm at 2.89 eV, and at 3.00 eV all of them do, a spread of 0.10 eV. By axis, it is first reached at 3.00 eV across c and 2.89 eV along c.", "Up to 10 eV, the mean ε₂, smoothed, has peaks of 7.2 at 4.2 eV and 8.4 at 5.7 eV.", "Sunlight (AM1.5G) offers 4.7 mA/cm² above the band gap of 2.63 eV, of which a film 500 nm thick on a mirror, with no reflection at its front, absorbs 2.3 by direct transitions. With only the radiative loss of a perfect absorber with that gap, a film's efficiency would be 5.0%.", "The remaining notes are on the crystal's structure and ground state.", "Without a U, the gap in r²SCAN of a compound with moments on an open d shell can be several times too narrow."]}, "run_times": {"this_property": ["HSE06 single point with band energies (28 atoms, 16 k-points, bands at 4 k-points, spin-polarised): 80 s on 16 vCPUs (AMD EPYC).", "r²SCAN single point with independent-particle optics, 2 runs (28 atoms, 98 k-points, spin-polarised): 28 s (1 k-point for the optics, 85 empty bands) and 15 min (146 empty bands) on 16 vCPUs (AMD EPYC).", "Together these used 4.4 vCPU-hours."]}}